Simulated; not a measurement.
{"formula": "RbEuBeF6", "space_group": "P2_1/m", "property": "altermagnetism and spin splitting", "method": {"name": "r²SCAN", "program": "dft", "known_error": "Its classing of a given order agreed with a second analysis for all 137 antiferromagnets in our tests, so it is as sure as the calculated order and structure."}, "notes": ["These values belong to the calculated collinear order, which may well not be the real one, and another order would have others.", "The remaining notes are on the crystal's structure and ground state.", "r²SCAN puts Eu's filled 4f levels too high, which narrows the gap of a compound of divalent Eu or closes it, and its volume can be 5% too small. It also binds trivalent Eu too weakly, by about 0.6 eV for each Eu atom beyond its usual error, in our test against measurement.", "Beside the open 4f shell of trivalent Ce, Eu or Yb, the gap in r²SCAN usually opens at the 4f levels, and was 4 to 8 times too narrow in our tests on five oxides.", "r²SCAN can choose the wrong magnetic order, or give one to a crystal that really has none."], "caution": "The crystal's structure or ground state is in some doubt; see the notes after the results.", "structure": {"cell": {"a": 6.481, "b": 5.94, "c": 7.253, "beta": 113.29}, "sites": [["Rb", "2e", 0.0807, 0.25, 0.218], ["Eu", "2e", 0.3898, 0.25, 0.8191], ["Be", "2e", 0.7683, 0.25, 0.5349], ["F", "2e", 0.5644, 0.25, 0.5926], ["F", "2e", 0.9883, 0.25, 0.7286], ["F", "4f", 0.2351, 0.5395, 0.593], ["F", "4f", 0.3185, 0.5021, 0.0306]], "relaxed_in": "r²SCAN", "starting_structure": "a guess, made by putting other elements into another crystal's structure, and relaxing or resizing it with learned potentials"}, "values": {"is_altermagnet": false, "largest_spin_moment_within_a_sphere_μB": 5.9}, "ground_state": {"method": "r²SCAN", "program": "dft", "energy_above_hull_meV_per_atom": 0, "magnetic_order": "antiferromagnetic", "kind_of_order_is_decided_in_this_method": false}, "notes_on_the_results": {"notes": ["In the calculated order, spins are opposed in all of the Eu–Eu pairs at 3.85 Å. The real crystal's pattern can be another.", "It isn't an altermagnet, since an inversion takes one spin's atoms to the other's, which makes the two spins' bands the same at every k-point. None of the orders that were searched is one.", "The remaining notes are on the crystal's structure and ground state.", "Its Eu has a moment of about 6 μB, which marks it as trivalent, or nearly so. The real trivalent ion has no moment in its ground state, since its orbital moment, which is left out here, cancels its spin. r²SCAN also puts its one empty majority-spin 4f level at or just above the Fermi level, which closes any real gap or makes it far too narrow.", "The magnetic order is undecided, since the lowest states are too close to rank with confidence.", "The gap depends on the order: in r²SCAN and on the same k-points, another state, with a net moment of 6.0 μB per formula unit, has a gap that is 0.06 eV narrower."]}}